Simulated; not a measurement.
{"formula": "Mg5Au3Sn", "space_group": "P6_3/mcm", "property": "relaxed structure and formation energy", "method": {"name": "r²SCAN", "program": "dft", "known_error": "On alloys and other crystals with few anions or none in our tests, it missed measured formation enthalpies by 0.05 eV per atom and volumes by 1.5% on average. Its competing phases and elements may have used any of our builds. Put on one zero, their energies agreed within 0.13 meV per atom in nine of ten, but about one magnetic run in fifty ended in another state."}, "notes": ["A learned potential took the relaxation's first steps, and DFT finished it. No distortion of lower symmetry was looked for, except any that an order of spins or orbitals brings, so the crystal may be unstable against one.", "The values with spin–orbit coupling rest on a further run, with no atom moved. All the others leave it out.", "The hull is built from a list of measured and predicted phases of these elements, in the same method. Most of those were relaxed by a learned potential and then loosely by DFT, which in a few left the potential's cell as it was.", "In our tests the cohesive energies of 22 transition metals missed by 0.4 eV per atom on average, and a compound carries its elements' errors in proportion.", "The states at the Fermi level are averaged over about 0.1 eV.", "A label such as Mg1 counts that element's sites, in the structure's order.", "The formation energy is relative to hcp Mg, fcc Au and grey Sn.", "Our list of phases has no other structure of this formula, so none was compared.", "r²SCAN puts grey tin, the reference for Sn, about 0.1 eV per atom too far below white tin, the metal (against the real difference in Mehl et al., arXiv:2010.07168). So a metal's formation energy can be about 0.1 eV too high for each Sn atom, as our fit to measured intermetallics also finds, with a wide scatter. That changes its energy above the hull only where elemental Sn is a competing phase."], "values": {"formation_energy_eV_per_atom": -0.408, "energy_above_hull_meV_per_atom": 93, "cohesive_energy_eV_per_atom": 2.86, "band_gap_eV": 0.0, "states_at_fermi_level_per_eV_per_atom": 0.27, "unenhanced_sommerfeld_coefficient_mJ_per_K2_per_mol_of_atoms": 0.64, "density_g_per_cm3": 7.91, "volume_Å3_per_atom": 19.38, "magnetic_order": "none", "formation_energy_with_spin_orbit_eV_per_atom": -0.415, "band_gap_with_spin_orbit_eV": 0.0, "states_at_fermi_level_with_spin_orbit_per_eV_per_atom": 0.28, "dimensions_of_bonding": 3, "is_polar": false, "nearest_neighbours_Å": {"Mg–Au": 2.63, "Mg–Mg": 3.0, "Sn–Sn": 3.0}, "neighbours": {"Mg1": "8 Mg (2 at 3.00 and 6 at 3.15 Å) and 6 Au at 3.05 Å", "Mg2": "5 Au (1 at 2.63, 2 at 2.79 and 2 at 3.01 Å), 2 Sn at 3.06 Å and 4 Mg at 3.15 Å", "Au": "9 Mg at 2.63 to 3.05 Å and 2 Sn at 3.26 Å", "Sn": "2 Sn at 3.00 Å, 6 Mg at 3.06 Å and 6 Au at 3.26 Å"}, "shortest_distances_of_other_pairs_Å": {"Au–Au": 3.85}, "lowest_mixture_of_other_formulas": [{"formula": "Mg5Au3", "space_group": "I4/mcm", "share_of_atoms": 0.667, "formation_energy_eV_per_atom": -0.542, "structure_is_from": "Alexandria"}, {"formula": "MgAuSn", "space_group": "F-43m", "share_of_atoms": 0.25, "formation_energy_eV_per_atom": -0.473, "structure_is_from": "the Materials Project"}, {"formula": "Mg2Sn", "space_group": "Fm-3m", "share_of_atoms": 0.083, "formation_energy_eV_per_atom": -0.26, "structure_is_from": "the Materials Project"}], "energy_above_that_mixture_meV_per_atom": 93}, "structure": {"cell": {"a": 8.19, "c": 6.005}, "sites": [["Mg", "4d", "1/3", "2/3", 0], ["Mg", "6g", 0.325, 0, 0.25], ["Au", "6g", 0.6467, 0, 0.25], ["Sn", "2b", 0, 0, 0]], "relaxed_in": "r²SCAN", "before_relaxation": {"source": "a calculated one from the Alexandria database", "space_group": "P6_3/mcm", "cell": {"a": 8.307, "c": 5.975}, "sites": [["Mg", "4d", "1/3", "2/3", 0], ["Mg", "6g", 0.3258, 0, 0.25], ["Au", "6g", 0.647, 0, 0.25], ["Sn", "2b", 0, 0, 0]]}}, "notes_on_the_results": {"notes": ["No lower state came from starting with parallel spins.", "Its electrons could fill whole bands, but these overlap the next by at least 1.92 eV."]}, "run_times": {"relaxation_and_ground_state": ["The learned potential PET-MAD, first guess at the structure, which DFT may not use (18 atoms): 9 s on 4 vCPUs (AMD EPYC).", "r²SCAN single point, 3 runs (18 atoms): from 19 s (36 k-points, spin-polarised) to 85 s (324 k-points) on 4 vCPUs (Intel Xeon), summing to 2.6 min.", "r²SCAN single point, 2 runs (18 atoms, 150 k-points, spin-polarised, light settings): 13 s each on 16 vCPUs (Intel Xeon).", "r²SCAN relaxation, 2 runs (18 atoms): 12 s (175 k-points, 5 steps) and 17 s (324 k-points, 4 steps) on 16 vCPUs (Intel Xeon).", "r²SCAN single point with band energies (18 atoms, 175 k-points, bands at 78 k-points): 35 s on 16 vCPUs (Intel Xeon).", "r²SCAN single point with density of states (18 atoms, 80 k-points, 640-point k-mesh for the density of states): 6 s on 16 vCPUs (AMD EPYC).", "r²SCAN+SOC single point with density of states (18 atoms, 80 k-points, 640-point k-mesh for the density of states): 43 s on 16 vCPUs (Intel Xeon).", "Together these used 48 vCPU-minutes."]}}